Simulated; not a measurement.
{"formula": "Ca2MnPd7P3", "space_group": "I-4m2", "property": "relaxed structure and formation energy", "method": {"name": "r²SCAN", "program": "dft", "known_error": "On magnetic metals in our tests, it missed measured formation enthalpies by 0.08 eV per atom and volumes by 2% on average. Its competing phases and elements may have used any of our builds. Put on one zero, their energies agreed within 0.13 meV per atom in nine of ten, but about one magnetic run in fifty ended in another state."}, "notes": ["A learned potential took the relaxation's first steps, and DFT finished it. No distortion of lower symmetry was looked for, except any that an order of spins or orbitals brings, so the crystal may be unstable against one.", "The hull is built from a list of measured and predicted phases of these elements, in the same method. Most of those were relaxed by a learned potential and then loosely by DFT, which in a few left the potential's cell as it was.", "In our tests the cohesive energies of 22 transition metals missed by 0.4 eV per atom on average, and a compound carries its elements' errors in proportion.", "The states at the Fermi level are averaged over about 0.1 eV.", "A label such as Pd1 counts that element's sites, in the structure's order.", "Our list of phases has no other structure of this formula, so none was compared.", "r²SCAN can give a metal moments that are too large, or that the real one lacks, and can choose the wrong order."], "caution": "Some of these results are doubtful; see the notes after them.", "structure": {"cell": {"a": 4.084, "c": 26.231}, "sites": [["Ca", "4e", 0, 0, 0.1642], ["Mn", "2a", 0, 0, 0], ["Pd", "2b", 0, 0, 0.5], ["Pd", "4e", 0, 0, 0.2907], ["Pd", "4f", 0, 0.5, 0.0717], ["Pd", "4f", 0, 0.5, 0.5727], ["P", "2c", 0, 0.5, 0.25], ["P", "4e", 0, 0, 0.3793]], "relaxed_in": "r²SCAN", "before_relaxation": {"source": "a calculated one, made by putting other elements into a structure from the Materials Project or the Crystallography Open Database and relaxing it with the learned potential PET-OMat", "space_group": "I-4m2", "cell": {"a": 4.113, "c": 26.386}, "sites": [["Ca", "4e", 0, 0, 0.1656], ["Mn", "2a", 0, 0, 0], ["Pd", "2b", 0, 0, 0.5], ["Pd", "4e", 0, 0, 0.2918], ["Pd", "4f", 0, 0.5, 0.0717], ["Pd", "4f", 0, 0.5, 0.5726], ["P", "2c", 0, 0.5, 0.25], ["P", "4e", 0, 0, 0.381]]}}, "values": {"formation_energy_eV_per_atom": -0.838, "energy_above_hull_meV_per_atom": 0, "cohesive_energy_eV_per_atom": 4.4, "band_gap_eV": 0.0, "states_at_fermi_level_per_eV_per_atom": 0.33, "unenhanced_sommerfeld_coefficient_mJ_per_K2_per_mol_of_atoms": 0.78, "density_g_per_cm3": 7.39, "volume_Å3_per_atom": 16.83, "magnetic_order": "antiferromagnetic", "kind_of_order_is_decided_in_this_method": false, "net_moment_μB_per_formula_unit": 0.0, "dimensions_of_bonding": 3, "is_polar": false, "nearest_neighbours_Å": {"Pd–P": 2.3, "Mn–Pd": 2.78, "Pd–Pd": 2.78, "Ca–P": 3.04}, "neighbours": {"Ca": "6 P (2 at 3.04 and 4 at 3.10 Å) [CaP₆ trigonal prism]", "Mn": "12 Pd (4 at 2.78, 4 at 2.79 and 4 at 2.89 Å) [cuboctahedron]", "Pd1": "8 Pd (4 at 2.78 and 4 at 2.79 Å) and 4 Mn at 2.89 Å", "Pd2": "3 P (2 at 2.30 and 1 at 2.32 Å) [PdP₃ trigonal plane]", "Pd3 and Pd4": "2 P at 2.40 to 2.41 Å (116 to 117° apart), 2 Mn at 2.78 to 2.79 Å and 6 Pd at 2.78 to 2.89 Å", "P1": "4 Pd at 2.30 Å and 4 Ca at 3.04 Å [distorted PPd₄Ca₄ triangular dodecahedron]", "P2": "5 Pd (1 at 2.32, 2 at 2.40 and 2 at 2.41 Å) and 4 Ca at 3.10 Å"}, "shortest_distances_of_other_pairs_Å": {"Ca–Pd": 3.12}, "lowest_mixture_of_other_formulas": [{"formula": "CaPd4P2", "space_group": "Pnma", "share_of_atoms": 0.359, "formation_energy_eV_per_atom": -0.822, "structure_is_by_analogy": true}, {"formula": "CaPd3P", "space_group": "Aea2", "share_of_atoms": 0.256, "formation_energy_eV_per_atom": -0.852, "structure_is_from": "OQMD"}, {"formula": "Ca2Pd4P3", "space_group": "I-4m2", "share_of_atoms": 0.231, "formation_energy_eV_per_atom": -0.978, "structure_is_by_analogy": true}, {"formula": "MnPd", "space_group": "P4/mmm", "share_of_atoms": 0.154, "formation_energy_eV_per_atom": -0.544, "structure_is_from": "the Materials Project"}], "energy_above_that_mixture_meV_per_atom": -15}, "notes_on_the_results": {"notes": ["Through its 6 P, Ca shares faces with 2 Ca, edges with 2 Ca and 9 Pd, and corners with 8 Ca (Ca–P–Ca 123 to 137°) and 10 Pd. Through its 3 P, Pd2 shares edges with 5 Ca, and corners with 2 Ca and 10 Pd (Pd–P–Pd 102 to 125°). Through their 2 P, Pd3 and Pd4 each share edges with 2 Ca, and corners with 4 Ca and 8 Pd (Pd–P–Pd 74 to 122°). That count leaves out Mn.", "The formation energy is relative to fcc Ca, antiferromagnetic δ-Mn (lower in r²SCAN than its usual form), fcc Pd (ferromagnetic in r²SCAN, unlike the real metal; the moments lower that metal by about 10 meV per Pd atom) and black P (measured enthalpies usually start from red P or else from white P, which lies higher).", "The magnetic order is undecided, since the lowest states are too close to rank with confidence."]}, "run_times": {"relaxation_and_ground_state": ["The learned potential PET-OMat, first guess at the structure, which DFT may not use (13 atoms): 7 s on 4 vCPUs (AMD EPYC).", "r²SCAN single point, 2 runs (13 atoms, spin-polarised): 20 s (49 k-points) and 32 s (200 k-points, light settings) on 4 vCPUs (AMD EPYC).", "r²SCAN single point, 7 runs (spin-polarised): from 17 s (13 atoms, 512 k-points, light settings) to 2.4 min (52 atoms, 128 k-points, light settings) on 16 vCPUs (AMD EPYC), summing to 5.9 min.", "r²SCAN relaxation (13 atoms, 243 k-points, spin-polarised, 5 steps): 24 s on 16 vCPUs (AMD EPYC).", "r²SCAN single point with band energies (26 atoms, 200 k-points, bands at 70 k-points, spin-polarised): 1.8 min on 16 vCPUs (AMD EPYC).", "Together these used 2.2 vCPU-hours."]}}